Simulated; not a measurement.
{"formula": "La8SiSe4S3", "space_group": "R-3m", "property": "optical response and colour of a metal", "method": {"name": "r²SCAN+rVV10", "program": "dft", "known_error": "In our tests on 21 metals, its reflectance near 633 nm missed the measured one by 4 percentage points in the median, but by 19 to 28 in copper, TiN and AuAl₂, and in an earlier test by 38 in VN."}, "notes": ["The spectrum is that of independent particles, without local fields or spin–orbit coupling. The free electrons' damping isn't calculated, but taken as 0.1 eV. The transitions between bands are smeared by 0.1 eV, and their lifetimes, which would smooth peaks and dips, are left out.", "A reflectance is a flat surface's at normal incidence, and the colour is that of its mirror reflection in daylight. They and ε are means over polarisations. The film is free-standing and has that mean ε, and the sunlight is AM1.5G. The sphere is far smaller than the wavelength, and a value for a range is a mean over photon energy.", "r²SCAN+rVV10 misplaces the f levels of La, so the transitions from or to them are unreliable.", "The lowest plasmon is taken as the first energy at which ε₁ rises through zero with an ε₂ under 2, or under 5 if that zero is sharp. The strongest peak of energy loss can lie far higher. Over 8 eV ε₁ often grazes zero, so the plasmon can be many eV wide, and another zero could have counted. Its energy hasn't been tested against measurement."], "values": {"unscreened_plasma_energy_of_free_electrons_eV": 3.38, "least_unscreened_plasma_energy_over_polarisations_eV": 2.79, "polarisation_of_plasmon_and_onset": "across c", "lowest_plasmon_eV": 11.57, "interband_onset_eV": null, "reflectance_percent": {"450 nm": 20, "550 nm": 21, "633 nm": 25, "650 nm": 27}, "permittivity_at_633_nm": {"ε1": 0.53, "ε2": 4.0}, "interband_ε2": {"0.5 eV": 46, "0.75 eV": 15, "1 eV": 5.9, "1.25 eV": 3.2, "1.5 eV": 2.6, "2 eV": 3.7, "3 eV": 4.1, "5 eV": 6.5}, "colour_CIELAB": {"L*": 53, "a*": 2, "b*": 2, "C*": 2}, "sunlight_absorbed_by_an_opaque_piece_percent": 53, "daylight_through_a_10_nm_film_percent": 66, "width_of_hyperbolic_range_eV": 0.0, "absorption_of_a_small_sphere_in_water_um2_per_um3": {"400 to 700 nm": 22, "700 to 1350 nm": 22}, "mean_interband_ε2_from_800_to_2500_nm": 12}, "structure": {"cell": {"a": 8.48, "c": 21.114}, "sites": [["La", "6c", 0, 0, 0.2558], ["La", "18h", 0.1666, 0.8334, 0.5884], ["Si", "3a", 0, 0, 0], ["Se", "3b", 0, 0, 0.5], ["Se", "9d", 0.5, 0, 0.5], ["S", "9e", 0.5, 0, 0]], "relaxed_in": "r²SCAN+rVV10", "starting_structure": "a calculated one from the Alexandria database"}, "ground_state": {"method": "r²SCAN+rVV10", "program": "dft", "energy_above_hull_meV_per_atom": 6, "magnetic_order": "none"}, "notes_on_the_results": {"notes": ["The free electrons' plasma energy is 3.38 eV (3.6 across c and 2.8 along c). The plasmon is given for light polarised across c, where the crystal conducts best. That polarisation's ε₁ first rises through zero at 1.68 eV, but with an ε₂ of 3.7 that is too damped to count as a plasmon. With such a loss a zero counts only if its width is under a fifth of its energy, and this one's width is 0.91 eV. The lowest zero that is sharp, or has little loss, is the plasmon at 11.57 eV.", "Up to 8 eV, the mean ε₂ of the transitions between bands has local peaks of 4.4 at 2.4 eV and 8.8 at 5.4 eV. For light polarised across c, the ε₂ of the transitions between bands is already over 1 at 0.3 eV, the lowest energy that is looked at, so no onset is given. A clear window, in which it stays under 1 just above the plasmon, is looked for only where the plasmon lies under 5 eV.", "Between 0.5 and 5 eV, a small sphere of it in water absorbs with its most prominent peak at 1.47 eV, where its cross-section for each volume is 58 μm² per μm³ and ε is −3.5 + 2.3i for the polarisation that absorbs most. The sphere's plasmon needs ε₁ near −3.5 and a small ε₂.", "From 1.69 eV to 1.89 eV, ε₁ is negative for one polarisation and positive for another. But to count as hyperbolic it has to be larger in size than ε₂ in both, and no such range is 0.05 eV wide. Within that stretch it comes nearest at 1.76 eV, where ε is 0.30 + 4.4i across c and −0.40 + 5.0i along c."]}, "run_times": {"this_property": ["r²SCAN+rVV10 single point with independent-particle optics (16 atoms, 5×5×5 k-mesh, 304 bands, k·p interpolation between the k-points): 69 s on 16 vCPUs (AMD EPYC)."]}}